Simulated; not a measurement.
{"material": "amorphous Al₅₇Si₄₃ oxide", "family": "silicate glasses and oxynitrides", "design": {"base": "Si", "second": "Al", "second_percent": 57, "third": null, "third_percent": 0, "fourth": null, "fourth_percent": 0, "nitrogen": 0}, "nominal_atomic_percent": {"Al": 20.99, "O": 63.17, "Si": 15.84}, "method": "One cell of this glass, which learned potentials quenched from the melt and DFT then relaxed. One cell's values scatter about the glass's. Springs kept the hot anions from pairing. So fast a quench leaves more disorder than a real glass has, and the composition may really crystallise or unmix. VASP then calculated the cells in r²SCAN+rVV10 at one k-point, without spin. A cell counts as relaxed if no force is over 0.15 eV/Å. A learned potential proposes how the ions follow a strain or a field, and directions in which it slides are pinned. That can leave one cell's modulus a fifth too high. The moduli are Voigt's averages, an upper bound. Neighbours are counted within 1.32 times the cation's usual distance to its three nearest anions, and their means are over the cations. The mean bond length averages each kind of bond's median. The formation energy is from the elements' crystals and molecules, whose runs had their own cutoff and k-meshes, with no correction. The electrons' responses are plain r²SCAN's. The spectrum is of independent electrons on a finer mesh, with the empty bands raised by HSE06's shift. Tauc's line is fitted where α is 30,000 to 200,000 per cm, and no gap is given where it ends well below the cells' lowest transitions. The index is at 633 nm, from ε∞ in a finite field, with that spectrum's dispersion.", "check_against_measurements": {"summary": "Against measurements on dense films and bulk glasses of oxides and oxynitrides, this method's mean error, and its root-mean-square error in a change, were: density 1% low and 5% (45 cases); Young's modulus 18% low and 21% (29 cases); index 1% high and 3% (34 cases); dielectric constant κ 3% low and 37% (76 cases); Tauc gap 13% low and 23% (31 cases, and 1 with no value). Over amorphous materials of all sorts, they were 1% high and 2% for 50 bond lengths, and 1% high and 13% for 53 coordination numbers. No formation energy or thermal conductivity was compared.", "properties": {"density": {"bar": "met", "least_change_taken_as_resolved": "12%"}, "Young's modulus": {"bar": "missed, with an error in a change of 21% (23% among films), against a bar of 11% and 64% for predicting no change", "least_change_taken_as_resolved": "26%"}, "refractive index": {"bar": "missed, with an error in a change of 4.1% among films, against a bar of 3.5% and 19% for predicting no change", "least_change_taken_as_resolved": "7%"}, "dielectric constant κ": {"bar": "missed, with an error in a change of 37% (45% among films), against a bar of 15% and 90% for predicting no change", "least_change_taken_as_resolved": "45%"}, "Tauc gap": {"bar": "missed, with an error in a change of 23%, against a bar of 9% and 39% for predicting no change", "least_change_taken_as_resolved": "26%"}, "mean bond length": {"bar": "missed, with an error in a change of 2.7% among films, against a bar of 2% and 22% for predicting no change", "least_change_taken_as_resolved": "4%"}, "mean coordination number": {"bar": "missed, with an error in a change of 13% (15% among films), against a bar of 10% and 69% for predicting no change", "least_change_taken_as_resolved": "17%"}}}, "atoms_in_the_cell": {"Al": 22, "O": 65, "Si": 16}, "density_g_per_cm3": 2.78, "youngs_modulus_gpa": 114.202, "mean_coordination": 4.184, "mean_bond_length_angstrom": 1.716, "formation_energy_ev_per_atom": -3.087, "static_dielectric_constant": 6.736, "refractive_index": 1.592, "tauc_gap_ev": 6.378, "bulk_modulus_gpa": 84.232, "shear_modulus_gpa": 44.819, "electronic_dielectric_constant": 2.503, "hse06_gap_between_levels_at_gamma_ev": 5.798, "failures": [], "structure_from_the_learned_potential": {"cubic_cell_side_angstrom": 10.764, "positions_angstrom": {"Al": [[9.913, 4.792, 1.116], [7.841, 7.022, 8.128], [5.327, 1.206, 0.177], [1.66, 3.557, 1.303], [9.472, 8.76, 9.109], [0.098, 5.88, 8.936], [8.347, 10.5, 1.851], [8.073, 1.204, 9.537], [4.723, 5.848, 1.743], [3.841, 6.418, 5.166], [5.278, 4.993, 7.263], [1.27, 1.767, 8.312], [1.863, 8.102, 5.854], [10.219, 9.324, 4.177], [1.651, 0.303, 5.637], [5.145, 6.721, 9.633], [9.965, 4.313, 6.0], [9.254, 2.17, 1.547], [1.195, 5.143, 4.416], [6.167, 9.573, 9.015], [4.914, 3.991, 3.803], [8.163, 0.674, 4.467]], "O": [[10.041, 9.814, 2.414], [3.174, 6.672, 1.385], [7.693, 8.69, 8.819], [3.47, 4.989, 6.236], [10.644, 3.144, 1.334], [0.469, 0.8, 6.915], [7.048, 1.359, 5.552], [3.774, 7.096, 8.672], [8.857, 1.265, 2.972], [10.173, 9.253, 10.585], [9.485, 7.799, 4.109], [9.401, 10.528, 5.37], [5.539, 8.382, 10.311], [5.259, 9.255, 2.292], [4.38, 5.661, 3.639], [6.292, 1.61, 1.649], [7.635, 5.876, 4.225], [10.63, 2.58, 8.881], [8.785, 0.883, 0.436], [6.611, 3.27, 3.867], [8.112, 3.548, 1.568], [6.363, 6.103, 8.484], [4.818, 5.375, 10.702], [5.38, 4.11, 2.038], [1.361, 6.892, 9.998], [9.888, 4.808, 10.095], [10.149, 9.293, 7.609], [3.026, 10.507, 6.499], [5.301, 9.517, 7.503], [1.451, 5.143, 8.162], [0.836, 7.888, 1.631], [5.516, 6.253, 5.94], [10.174, 5.36, 4.494], [7.37, 10.205, 3.477], [6.484, 0.403, 9.747], [8.735, 0.618, 8.014], [2.624, 3.94, 10.659], [1.765, 3.969, 3.273], [2.522, 2.13, 1.92], [8.767, 3.215, 5.468], [8.086, 2.944, 9.356], [1.942, 0.903, 9.584], [9.212, 6.008, 2.1], [1.521, 10.337, 1.04], [1.985, 6.652, 4.799], [6.315, 8.072, 4.43], [3.874, 2.722, 4.223], [1.021, 9.428, 5.011], [2.399, 2.688, 7.402], [7.522, 9.214, 1.017], [2.522, 9.148, 9.713], [7.944, 7.148, 6.429], [5.033, 10.22, 4.845], [4.055, 0.066, 0.223], [6.096, 6.914, 1.58], [4.177, 4.37, 8.467], [9.508, 7.01, 8.823], [9.554, 4.675, 7.675], [1.589, 1.403, 4.347], [0.893, 5.331, 1.272], [5.012, 2.743, 10.312], [0.992, 4.185, 5.902], [3.67, 8.174, 5.732], [6.237, 3.806, 6.394], [1.543, 7.827, 7.53]], "Si": [[5.929, 9.462, 3.746], [9.095, 6.323, 3.644], [9.806, 10.719, 7.038], [6.662, 3.098, 2.137], [6.128, 8.441, 1.137], [7.179, 2.946, 5.463], [4.349, 9.649, 6.223], [2.367, 7.785, 8.907], [2.472, 2.424, 3.491], [6.887, 6.855, 5.288], [4.1, 4.004, 10.038], [1.67, 6.703, 0.912], [9.461, 3.638, 8.97], [0.28, 9.332, 1.154], [2.549, 10.566, 10.539], [2.26, 4.249, 7.112]]}}, "structure_relaxed_by_dft": {"cubic_cell_side_angstrom": 10.755, "positions_angstrom": {"Al": [[9.891, 4.777, 1.121], [7.84, 7.005, 8.124], [5.328, 1.196, 0.178], [1.665, 3.561, 1.31], [9.467, 8.745, 9.103], [0.103, 5.873, 8.942], [8.339, 10.493, 1.848], [8.067, 1.203, 9.529], [4.723, 5.842, 1.745], [3.834, 6.424, 5.159], [5.256, 4.998, 7.245], [1.254, 1.762, 8.299], [1.854, 8.1, 5.851], [10.208, 9.317, 4.175], [1.647, 0.305, 5.634], [5.144, 6.709, 9.621], [9.959, 4.311, 5.991], [9.265, 2.159, 1.546], [1.19, 5.146, 4.403], [6.169, 9.562, 9.008], [4.935, 4.003, 3.814], [8.155, 0.677, 4.462]], "O": [[10.028, 9.808, 2.416], [3.177, 6.669, 1.383], [7.69, 8.676, 8.812], [3.469, 4.998, 6.24], [10.649, 3.136, 1.334], [0.463, 0.797, 6.908], [7.038, 1.354, 5.552], [3.768, 7.081, 8.671], [8.86, 1.27, 2.974], [10.17, 9.239, 10.575], [9.465, 7.797, 4.109], [9.388, 10.515, 5.363], [5.535, 8.37, 10.299], [5.243, 9.246, 2.283], [4.383, 5.668, 3.635], [6.298, 1.604, 1.642], [7.619, 5.865, 4.219], [10.607, 2.571, 8.872], [8.786, 0.882, 0.43], [6.623, 3.263, 3.855], [8.126, 3.546, 1.557], [6.358, 6.092, 8.471], [4.822, 5.368, 10.697], [5.385, 4.111, 2.043], [1.358, 6.883, 10.0], [9.885, 4.797, 10.091], [10.137, 9.281, 7.601], [3.016, 10.5, 6.505], [5.309, 9.504, 7.493], [1.453, 5.136, 8.17], [0.84, 7.886, 1.642], [5.506, 6.264, 5.937], [10.16, 5.351, 4.484], [7.356, 10.212, 3.463], [6.483, 0.395, 9.743], [8.713, 0.621, 7.999], [2.62, 3.945, 10.653], [1.775, 3.969, 3.273], [2.542, 2.136, 1.917], [8.763, 3.206, 5.473], [8.063, 2.945, 9.347], [1.929, 0.895, 9.569], [9.195, 6.009, 2.089], [1.522, 10.333, 1.045], [1.98, 6.651, 4.796], [6.328, 8.077, 4.42], [3.892, 2.731, 4.227], [1.018, 9.425, 5.007], [2.386, 2.685, 7.391], [7.519, 9.204, 1.018], [2.516, 9.138, 9.703], [7.945, 7.132, 6.426], [5.02, 10.216, 4.836], [4.054, 0.058, 0.218], [6.102, 6.905, 1.582], [4.174, 4.357, 8.457], [9.505, 6.998, 8.819], [9.539, 4.671, 7.664], [1.596, 1.411, 4.348], [0.884, 5.328, 1.286], [5.005, 2.735, 10.31], [0.992, 4.201, 5.898], [3.663, 8.171, 5.73], [6.209, 3.815, 6.359], [1.531, 7.809, 7.525]], "Si": [[5.919, 9.462, 3.736], [9.081, 6.318, 3.637], [9.789, 10.707, 7.028], [6.668, 3.098, 2.126], [6.123, 8.431, 1.133], [7.171, 2.942, 5.457], [4.344, 9.645, 6.221], [2.359, 7.771, 8.902], [2.492, 2.425, 3.492], [6.881, 6.855, 5.284], [4.099, 4.001, 10.032], [1.667, 6.697, 0.921], [9.443, 3.637, 8.961], [0.278, 9.327, 1.159], [2.544, 10.555, 10.529], [2.256, 4.25, 7.108]]}}, "run_times": ["melt and quench on the learned potential PET-MAD-S 1.6, 3 runs (103 atoms): 3,483 to 9,399 s each on 4 vCPUs (AMD EPYC, Intel Xeon).", "r²SCAN+rVV10 relaxation in VASP, 6 runs (98 to 103 atoms): 184 to 324 s each on 16 vCPUs (AMD EPYC, Intel Xeon).", "r²SCAN response to a field in VASP, 4 runs (98 to 103 atoms): 672 to 930 s each on 16 vCPUs (AMD EPYC, Intel Xeon).", "r²SCAN+rVV10 force constants in VASP, 4 runs (98 to 103 atoms): 331 to 499 s each on 16 vCPUs (AMD EPYC, Intel Xeon).", "r²SCAN+rVV10 elastic constants in VASP, 6 runs (98 to 103 atoms): 525 to 809 s each on 16 vCPUs (AMD EPYC, Intel Xeon).", "HSE06 levels in VASP, 4 runs (98 to 103 atoms): 75 to 126 s each on 16 vCPUs (AMD EPYC, Intel Xeon).", "r²SCAN optical spectrum in VASP, 4 runs (98 to 103 atoms): 328 to 542 s each on 16 vCPUs (AMD EPYC, Intel Xeon).", "melt and quench on the learned potential PET-MAD-S 1.6 (with VASP's single points, to correct its pressure), 3 runs (98 to 103 atoms): 2,714 to 5,509 s each on 4 vCPUs (AMD EPYC, Intel Xeon)."]}